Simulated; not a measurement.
{"formula": "Yb8Cl17", "space_group": "C2/c", "property": "relaxed structure and formation energy", "method": {"name": "r²SCAN", "program": "our DFT code", "known_error": "On oxides and halides in our tests, it missed measured formation enthalpies by 0.07 eV per atom and volumes by 1% on average. Its competing phases and elements may have used any of our builds. Put on one zero, their energies agreed within 0.13 meV per atom in nine of ten, but about one magnetic run in fifty ended in another state."}, "notes": ["A learned potential took the relaxation's first steps, and DFT finished it. No distortion of lower symmetry was looked for, except any that an order of spins or orbitals brings, so the crystal may be unstable against one.", "The values with spin–orbit coupling rest on a further run, with no atom moved and the spins started along c. All the others leave it out. In our tests on six compounds, our DFT code and VASP differed by 0.01 eV per atom on average in the coupling's effect on the formation energy.", "The hull is built from a list of measured and predicted phases of these elements, in the same method. Most of those were relaxed by a learned potential and then loosely by DFT, which in a few left the potential's cell as it was.", "The states at the Fermi level are averaged over about 0.1 eV.", "A label such as Yb1 counts that element's sites, in the structure's order.", "The formation energy is relative to fcc Yb and Cl₂ molecules.", "Our list of phases has no other structure of this formula, so none was compared.", "r²SCAN binds trivalent Yb too weakly, by about 0.6 eV for each Yb atom beyond its usual error, and divalent YbCl₂ by 0.4, in our tests against measurement.", "r²SCAN can give a metal moments that are too large, or that the real one lacks, and can choose the wrong order."], "caution": "Some of these results are doubtful; see the notes after them.", "structure": {"cell": {"a": 54.426, "b": 6.52, "c": 6.939, "beta": 96.37}, "sites": [["Yb", "8f", 0.0298, 0.231, 0.0714], ["Yb", "8f", 0.0909, 0.2255, 0.5331], ["Yb", "8f", 0.153, 0.2256, 0.1813], ["Yb", "8f", 0.2157, 0.2257, 0.6316], ["Cl", "4e", 0, 0.9376, 0.25], ["Cl", "8f", 0.0259, 0.3833, 0.4292], ["Cl", "8f", 0.0603, 0.0609, 0.8024], ["Cl", "8f", 0.0801, 0.401, 0.1758], ["Cl", "8f", 0.1214, 0.0583, 0.854], ["Cl", "8f", 0.1375, 0.4153, 0.5033], ["Cl", "8f", 0.1833, 0.0537, 0.9191], ["Cl", "8f", 0.1962, 0.4362, 0.2997], ["Cl", "8f", 0.2445, 0.0181, 0.386]], "relaxed_in": "r²SCAN", "before_relaxation": {"source": "a calculated one from the Materials Project", "space_group": "C2/c", "cell": {"a": 54.43, "b": 6.568, "c": 6.88, "beta": 96.22}, "sites": [["Yb", "8f", 0.0306, 0.2224, 0.0711], ["Yb", "8f", 0.0919, 0.2234, 0.5386], ["Yb", "8f", 0.1532, 0.2235, 0.1874], ["Yb", "8f", 0.2154, 0.2243, 0.6375], ["Cl", "4e", 0, 0.9417, 0.25], ["Cl", "8f", 0.0258, 0.3951, 0.4231], ["Cl", "8f", 0.0607, 0.0569, 0.8042], ["Cl", "8f", 0.0799, 0.4065, 0.1825], ["Cl", "8f", 0.1218, 0.0555, 0.8602], ["Cl", "8f", 0.1376, 0.4181, 0.5088], ["Cl", "8f", 0.1836, 0.0507, 0.9266], ["Cl", "8f", 0.196, 0.4386, 0.3074], ["Cl", "8f", 0.2449, 0.0188, 0.3891]]}}, "values": {"formation_energy_eV_per_atom": -2.651, "energy_above_hull_meV_per_atom": 0, "cohesive_energy_eV_per_atom": 4.18, "band_gap_eV": 0.0, "states_at_fermi_level_per_eV_per_atom": 0.92, "unenhanced_sommerfeld_coefficient_mJ_per_K2_per_mol_of_atoms": 2.17, "density_g_per_cm3": 5.39, "volume_Å3_per_atom": 24.47, "magnetic_order": "ferromagnetic", "kind_of_order_is_decided_in_this_method": false, "net_moment_μB_per_formula_unit": 1.0, "formation_energy_with_spin_orbit_eV_per_atom": -2.63, "band_gap_with_spin_orbit_eV": 0.0, "dimensions_of_bonding": 3, "is_polar": false, "nearest_neighbours_Å": {"Yb–Cl": 2.7}, "neighbours": {"Yb1": "8 Cl at 2.70 to 3.19 Å", "Yb2, Yb3 and Yb4": "7 Cl at 2.72 to 3.02 Å [more Cl from 3.68 Å]", "Cl1, Cl3 and Cl5": "4 Yb at 2.83 to 2.90 Å", "Cl2": "3 Yb (2 at 2.70 and 1 at 3.19 Å, the nearest two 132° apart)", "Cl4 and Cl6": "3 Yb at 2.72 to 2.97 Å", "Cl7": "4 Yb at 2.82 to 3.02 Å", "Cl8 and Cl9": "3 Yb at 2.74 to 2.79 Å"}, "lowest_mixture_of_other_formulas": [{"formula": "Yb6Cl13", "space_group": "C2/c", "share_of_atoms": 0.76, "formation_energy_eV_per_atom": -2.658, "structure_is_from": "the Materials Project"}, {"formula": "YbCl2", "space_group": "Pbca", "share_of_atoms": 0.24, "formation_energy_eV_per_atom": -2.619, "structure_is_from": "the Materials Project"}], "energy_above_that_mixture_meV_per_atom": -3}, "notes_on_the_results": {"notes": ["Through its 8 Cl, Yb1 shares a face with 1 Yb, edges with 6 Yb, and corners with 5 Yb. Through their 7 Cl, Yb2 and Yb3 each share edges with 6 Yb, and corners with 6 Yb. Through its 7 Cl, Yb4 shares edges with 5 Yb, and corners with 6 Yb.", "The relaxed crystal is itself among the listed phases, one from the Materials Project, and the Materials Project or the COD lists a sample in its space group.", "The magnetic order is undecided, since the lowest states are too close to rank with confidence.", "Any gap is under 0.05 eV. Its Fermi level lies less than 0.1 eV below a gap of about 2.0 eV, with 2 holes between them for every 50 atoms. A functional without exact exchange, or a high symmetry, can spread out a carrier that the real crystal traps. r²SCAN puts ytterbium's filled 4f states too high, which often closes a gap, and then makes its magnetic order unreliable. In that functional the crystal's electrons nearly fill whole bands, so the real one may well be a semiconductor.", "Its states at the Fermi level have no value with spin–orbit coupling, since the ground state and the further runs with it and without it don't all have the same net moment, which may or may not be the coupling's doing.", "Its moment on Yb probably comes from its 4f states lying too high, since divalent Yb has none."]}, "run_times": {"relaxation_and_ground_state": ["The learned potential PET-MAD, first guess at the structure, which DFT may not use (50 atoms): 12 s on 4 vCPUs (AMD EPYC).", "Our DFT code, r²SCAN single point, 19 runs: from 16 s (50 atoms, 25 k-points, light settings) to 6.5 min (50 atoms, 81 k-points, spin-polarised) on 16 vCPUs, summing to 52 min.", "Our DFT code, r²SCAN relaxation (50 atoms, 49 k-points, spin-polarised, 5 steps): 4.2 min on 16 vCPUs (Intel Xeon).", "Our DFT code, r²SCAN single point with band energies, 3 runs (50 atoms, 81 k-points, spin-polarised): from 4.0 min (bands at 5 k-points) to 12 min (bands at 70 k-points) on 16 vCPUs (Intel Xeon), summing to 22 min.", "Our DFT code, r²SCAN single point with density of states (50 atoms, 25 k-points, 200-point k-mesh for the density of states, spin-polarised): 4.7 min on 16 vCPUs (Intel Xeon).", "Our DFT code, r²SCAN+SOC single point with density of states, 2 runs (50 atoms, 25 k-points, 200-point k-mesh for the density of states): 12 to 19 min each on 16 vCPUs (Intel Xeon).", "Together these used 31 vCPU-hours."]}}